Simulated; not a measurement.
{"series": "Y through sheets with O in place of one chalcogen of the upper face", "what_changes": "the sheet", "about": "These values are gathered from the members' own records, and the series may have further members that aren't given here. A pair of members is compared in the methods that have both. The methods disagree on it if two put it in opposite orders, each by more than any stated margin, and it's otherwise too close to tell if one is within that margin. Signs are counted likewise. A percentage is null where the mean size is within the margin. Agreement between methods doesn't show that they're right.", "quantities": [{"quantity": "the barrier for one neutral atom to pass through, from where it lands on the upper face (0 where it falls into the opening; a low one can hide a deep trap, as it leaves out the energy to get away), in eV", "methods_and_checks": ["Plane-wave PAW DFT in our DFT code, on a neutral, free-standing sheet. r²SCAN+rVV10 (in TaS₂ and NbS₂, rev-vdW-DF2) relaxed the minima and paths, which the learned potential PET-MAD-S 1.6 proposed, and the other functionals are single points at its structures. The barriers are unchecked, as we found no measured one for a metal's passage through a known opening. Against related measurements, mostly on supported sheets or bulk crystals, r²SCAN+rVV10 missed two of our marks. Taking a top under the free atom's energy plus 0.3 eV as passable, it gave 4 of 5 reported outcomes (3 of them inferred with DFT's help), but not the only one that was blocked, Au at bilayer silica. For K on graphene it gave a binding 46% (0.46 eV) stronger, and a height just over 7% lower, than those on graphite, against marks of 25% and 7%. It met our marks on 6 bond lengths in graphene's holes (1.2% off on average; 4 are EXAFS fits of N-doped carbon powders) and on adatoms' sites and magnetism (5 of 6 right, but not Co's site). The search can miss a lower path or minimum. A second one, with other random starts and twice the effort, moved 5 of 58 random cases' barriers by over 0.1 eV: one down by 0.4 eV (53%), and four up by 8 to 14%. Another learned potential led DFT to a barrier over 0.1 eV lower in 2 of 27 (by 4 to 5%), and to such a deeper minimum in 1 of 28 (by 7% of its binding). Cells about twice as large moved 10 barriers by 0.05 eV on average (1.5% of their mean, but 45% of the smallest), and their binding energies by up to 7%, though the cases that depend most on the k-mesh weren't among them. In 4 cases VASP, on the same structures, differed by up to 0.02 eV in the barrier (at most 8%) and up to 0.13 eV in the binding energy (29% of that one)."], "members": [{"member": "monolayer 1H-MoSe₂", "note": "On the way from below the atom meets a trap, out of which it has to climb about 2.5 eV in r²SCAN+rVV10, more than the barrier from that side. In r²SCAN+rVV10 the cell's moment is 3 μB at the upper landing and 1 at the top, so the barrier assumes that the spin changes freely on the way.", "r²SCAN+rVV10": 2.53, "HSE06+rVV10": 2.54, "rev-vdW-DF2": 2.55, "RPBE": 2.15}, {"member": "monolayer 1H-MoS₂", "r²SCAN+rVV10": 4.93, "HSE06+rVV10": 4.4, "rev-vdW-DF2": 4.92, "RPBE": 5.12}, {"member": "monolayer 1H-MoTe₂", "note": "A trap lies on the path, out of which the atom has to climb about 3.0 eV in r²SCAN+rVV10, more than the barrier from above. On the way from below the atom meets a trap, out of which it has to climb about 1.0 eV in r²SCAN+rVV10, more than the barrier from that side. In r²SCAN+rVV10 the cell's moment is 1 μB at the upper landing and 3 at the top, so the barrier assumes that the spin changes freely on the way.", "r²SCAN+rVV10": 2.28, "HSE06+rVV10": 2.77, "rev-vdW-DF2": 2.28, "RPBE": 1.73}, {"member": "monolayer 1H-TaS₂", "rev-vdW-DF2": 4.44, "r²SCAN+rVV10": 4.47, "RPBE": 3.73}, {"member": "monolayer 1H-WS₂", "r²SCAN+rVV10": 6.16, "HSE06+rVV10": 6.26, "rev-vdW-DF2": 6.07, "RPBE": 6.18}], "agreement": {"margin": 0.1, "all methods": {"on_each_member's_sign": {"agree": 5, "disagree": 0}, "on_each_pair's_order": {"agree": 9, "disagree": 1}}, "rev-vdW-DF2 against r²SCAN+rVV10": {"on_each_member's_sign": {"agree": 5, "disagree": 0}, "on_each_pair's_order": {"agree": 10, "disagree": 0}, "mean_difference": -0.022, "mean_absolute_difference_as_percent_of_the_mean_size": 0.7, "mean_absolute_difference_in_changes_between_members_as_percent_of_their_mean_size": 2.5}, "RPBE against r²SCAN+rVV10": {"on_each_member's_sign": {"agree": 5, "disagree": 0}, "on_each_pair's_order": {"agree": 10, "disagree": 0}, "mean_difference": -0.292, "mean_absolute_difference_as_percent_of_the_mean_size": 9.2, "mean_absolute_difference_in_changes_between_members_as_percent_of_their_mean_size": 23.9}, "HSE06+rVV10 against r²SCAN+rVV10": {"on_each_member's_sign": {"agree": 4, "disagree": 0}, "on_each_pair's_order": {"agree": 5, "disagree": 1}, "mean_difference": 0.0175, "mean_absolute_difference_as_percent_of_the_mean_size": 7.1, "mean_absolute_difference_in_changes_between_members_as_percent_of_their_mean_size": 22.4}}}, {"quantity": "the atom's binding energy in the deepest minimum that was found at the opening with the sheet's atoms in their places, from the free atom (positive where it binds), in eV", "methods_and_checks": ["Plane-wave PAW DFT in our DFT code, on a neutral, free-standing sheet. r²SCAN+rVV10 (in TaS₂ and NbS₂, rev-vdW-DF2) relaxed the minima and paths, which the learned potential PET-MAD-S 1.6 proposed, and the other functionals are single points at its structures. The barriers are unchecked, as we found no measured one for a metal's passage through a known opening. Against related measurements, mostly on supported sheets or bulk crystals, r²SCAN+rVV10 missed two of our marks. Taking a top under the free atom's energy plus 0.3 eV as passable, it gave 4 of 5 reported outcomes (3 of them inferred with DFT's help), but not the only one that was blocked, Au at bilayer silica. For K on graphene it gave a binding 46% (0.46 eV) stronger, and a height just over 7% lower, than those on graphite, against marks of 25% and 7%. It met our marks on 6 bond lengths in graphene's holes (1.2% off on average; 4 are EXAFS fits of N-doped carbon powders) and on adatoms' sites and magnetism (5 of 6 right, but not Co's site). The search can miss a lower path or minimum. A second one, with other random starts and twice the effort, moved 5 of 58 random cases' barriers by over 0.1 eV: one down by 0.4 eV (53%), and four up by 8 to 14%. Another learned potential led DFT to a barrier over 0.1 eV lower in 2 of 27 (by 4 to 5%), and to such a deeper minimum in 1 of 28 (by 7% of its binding). Cells about twice as large moved 10 barriers by 0.05 eV on average (1.5% of their mean, but 45% of the smallest), and their binding energies by up to 7%, though the cases that depend most on the k-mesh weren't among them. In 4 cases VASP, on the same structures, differed by up to 0.02 eV in the barrier (at most 8%) and up to 0.13 eV in the binding energy (29% of that one)."], "members": [{"member": "monolayer 1H-MoSe₂", "r²SCAN+rVV10": 3.66, "HSE06+rVV10": 3.9, "rev-vdW-DF2": 3.33, "RPBE": 2.5}, {"member": "monolayer 1H-MoS₂", "r²SCAN+rVV10": 4.01, "HSE06+rVV10": 4.26, "rev-vdW-DF2": 3.8, "RPBE": 2.97}, {"member": "monolayer 1H-MoTe₂", "note": "In its deepest minimum the guest has taken the site of one Mo, which it has pushed 2.2 Å away. That minimum still counts, as that atom keeps at least half of its bonds.", "r²SCAN+rVV10": 4.61, "HSE06+rVV10": 5.49, "rev-vdW-DF2": 4.24, "RPBE": 3.35}, {"member": "monolayer 1H-TaS₂", "rev-vdW-DF2": 7.28, "r²SCAN+rVV10": 7.33, "RPBE": 6.46}, {"member": "monolayer 1H-WS₂", "r²SCAN+rVV10": 3.21, "HSE06+rVV10": 3.37, "rev-vdW-DF2": 3.14, "RPBE": 2.25}], "agreement": {"margin": 0.1, "all methods": {"on_each_member's_sign": {"agree": 5, "disagree": 0}, "on_each_pair's_order": {"agree": 10, "disagree": 0}}, "rev-vdW-DF2 against r²SCAN+rVV10": {"on_each_member's_sign": {"agree": 5, "disagree": 0}, "on_each_pair's_order": {"agree": 10, "disagree": 0}, "mean_difference": -0.206, "mean_absolute_difference_as_percent_of_the_mean_size": 4.5, "mean_absolute_difference_in_changes_between_members_as_percent_of_their_mean_size": 9.8}, "RPBE against r²SCAN+rVV10": {"on_each_member's_sign": {"agree": 5, "disagree": 0}, "on_each_pair's_order": {"agree": 10, "disagree": 0}, "mean_difference": -1.06, "mean_absolute_difference_as_percent_of_the_mean_size": 23.2, "mean_absolute_difference_in_changes_between_members_as_percent_of_their_mean_size": 10.7}, "HSE06+rVV10 against r²SCAN+rVV10": {"on_each_member's_sign": {"agree": 4, "disagree": 0}, "on_each_pair's_order": {"agree": 6, "disagree": 0}, "mean_difference": 0.382, "mean_absolute_difference_as_percent_of_the_mean_size": 9.9, "mean_absolute_difference_in_changes_between_members_as_percent_of_their_mean_size": 47.7}}}]}